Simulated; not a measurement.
{"series": "Capture at the (-2/-3) level of Mg_Si in 4H-SiC, alone and with a neighbouring defect", "what_changes": "the neighbour", "about": "These values are gathered from the members' own records, and the series may have further members that aren't given here. A pair of members is compared in the methods that have both. The methods disagree on it if two put it in opposite orders, each by more than any stated margin, and it's otherwise too close to tell if one is within that margin. Signs are counted likewise. A percentage is null where the mean size is within the margin. Agreement between methods doesn't show that they're right.", "quantities": [{"quantity": "the level above the valence band, in eV", "methods_and_checks": ["DFT, in supercells of 120 to 224 sites, with the screened hybrid HSE06, r²SCAN with 1/ε∞ of exact exchange (DD-r²SCAN), the middle-range hybrid HISS and plain r²SCAN. Each has its own band edges and its own curves, along the line between the two charges' minima. A small v is a vacancy. HSE06's levels passed their lab check, missing 55 measured ones, mostly in Si, Ge and GaN, by 0.13 eV on average (10% of the gap), while HISS's and r²SCAN's failed it. HSE06's differences within a host missed by 0.14 eV, nearly their own mean size, its only three in oxides were about 0.4 eV too shallow, and no gate oxide or silicon nitride was checked."], "members": [{"member": "Mg_Si–v_Si", "note": "It lies on the hexagonal site of Si and the quasi-cubic site of Si. Its own record has further notes. The search for starts, in HSE06 or r²SCAN, met a state well under its own lowest Mg_Si–v_Si(-2), at this charge or another, in which the host had rearranged further or another defect had formed. That state wasn't taken as a start. The search for starts, in HSE06 or r²SCAN, met a state well under its own lowest Mg_Si–v_Si(-3), at this charge or another, in which the host had rearranged further or another defect had formed. That state wasn't taken as a start.", "HSE06": 2.16, "DD-r²SCAN": 2.33, "HISS": 2.59, "r²SCAN": 1.77}, {"member": "Be_Si–Mg_Si", "note": "It lies on the quasi-cubic site of Si and the quasi-cubic site of Si. Its own record has further notes.", "HSE06": 1.55, "HISS": 1.63, "r²SCAN": 1.24}, {"member": "B_C–Mg_Si", "note": "It lies on the quasi-cubic site of C and the quasi-cubic site of Si. Its own record has further notes. It's outside the gap in r²SCAN.", "HSE06": 3.05, "DD-r²SCAN": 3.26, "HISS": 3.49, "r²SCAN": 2.68}, {"member": "B_Si–Mg_Si", "note": "It lies on the quasi-cubic site of Si and the quasi-cubic site of Si. Its own record has further notes.", "HSE06": 2.13, "DD-r²SCAN": 2.3, "HISS": 2.47, "r²SCAN": 1.79}, {"member": "Mg_Si–F_i", "note": "It lies on the hexagonal site of Si. -2 is never the stable charge. Its own record has further notes.", "HSE06": 2.11, "DD-r²SCAN": 2.3, "HISS": 2.48, "r²SCAN": 1.78}, {"member": "Mg_Si–Mg_Si", "note": "It lies on the quasi-cubic site of Si and the quasi-cubic site of Si. Its own record has further notes.", "HSE06": 1.43, "DD-r²SCAN": 1.58, "HISS": 1.68, "r²SCAN": 1.21}, {"member": "Al_Si–Mg_Si", "note": "It lies on the hexagonal site of Si and the quasi-cubic site of Si. Its own record has further notes.", "DD-r²SCAN": 2.03, "HISS": 2.18, "r²SCAN": 1.55}, {"member": "Mg_Si–Sc_Si", "note": "It lies on the quasi-cubic site of Si and the quasi-cubic site of Si. Its own record has further notes.", "HSE06": 1.81, "DD-r²SCAN": 1.97, "HISS": 2.12, "r²SCAN": 1.5}, {"member": "Ga_Si–Mg_Si", "note": "It lies on the hexagonal site of Si and the quasi-cubic site of Si. Its own record has further notes.", "DD-r²SCAN": 2.03, "HISS": 2.19, "r²SCAN": 1.55}]}, {"quantity": "the mean of the two charges' relaxation energies, in eV", "methods_and_checks": ["DFT, in supercells of 120 to 224 sites, with the screened hybrid HSE06, r²SCAN with 1/ε∞ of exact exchange (DD-r²SCAN), the middle-range hybrid HISS and plain r²SCAN. Each has its own band edges and its own curves, along the line between the two charges' minima. A small v is a vacancy. These missed their lab check: 20 in HSE06, mostly in GaN, were too large by 0.17 eV on average (53% of their mean), as an offset and not a factor, though changes within a host were good to 28%."], "members": [{"member": "Mg_Si–v_Si", "note": "It lies on the hexagonal site of Si and the quasi-cubic site of Si. Its own record has further notes.", "HSE06": 0.24, "HISS": 0.29, "r²SCAN": 0.22}, {"member": "Be_Si–Mg_Si", "note": "It lies on the quasi-cubic site of Si and the quasi-cubic site of Si. Its own record has further notes.", "HSE06": 0.51, "DD-r²SCAN": 0.44, "HISS": 0.77, "r²SCAN": 0.27}, {"member": "B_C–Mg_Si", "note": "It lies on the quasi-cubic site of C and the quasi-cubic site of Si. Its own record has further notes.", "DD-r²SCAN": 0.37, "r²SCAN": 0.34}, {"member": "B_Si–Mg_Si", "note": "It lies on the quasi-cubic site of Si and the quasi-cubic site of Si. Its own record has further notes.", "DD-r²SCAN": 0.44, "r²SCAN": 0.38}, {"member": "Mg_Si–F_i", "note": "It lies on the hexagonal site of Si. -2 is never the stable charge. Its own record has further notes.", "HSE06": 0.66, "HISS": 0.77}, {"member": "Mg_Si–Mg_Si", "note": "It lies on the quasi-cubic site of Si and the quasi-cubic site of Si. Its own record has further notes.", "DD-r²SCAN": 0.33, "HISS": 0.46, "r²SCAN": 0.16}, {"member": "Al_Si–Mg_Si", "note": "It lies on the hexagonal site of Si and the quasi-cubic site of Si. Its own record has further notes.", "r²SCAN": 0.33}, {"member": "Mg_Si–Sc_Si", "note": "It lies on the quasi-cubic site of Si and the quasi-cubic site of Si. Its own record has further notes.", "HSE06": 0.39, "r²SCAN": 0.32}, {"member": "Ga_Si–Mg_Si", "note": "It lies on the hexagonal site of Si and the quasi-cubic site of Si. Its own record has further notes.", "HSE06": 0.39, "r²SCAN": 0.32}]}, {"quantity": "the classical barrier to capturing an electron, in eV, where the level is in the gap and the curves give one under 2.5", "methods_and_checks": ["DFT, in supercells of 120 to 224 sites, with the screened hybrid HSE06, r²SCAN with 1/ε∞ of exact exchange (DD-r²SCAN), the middle-range hybrid HISS and plain r²SCAN. Each has its own band edges and its own curves, along the line between the two charges' minima. A small v is a vacancy. These missed their lab check: half of 16 in HSE06 were 0.12 to 2.3 eV where the measured activation energy is under 0.09, so a high one doesn't show that the real capture is slow."], "members": [{"member": "Mg_Si–v_Si", "note": "It lies on the hexagonal site of Si and the quasi-cubic site of Si. Its own record has further notes."}, {"member": "Be_Si–Mg_Si", "note": "It lies on the quasi-cubic site of Si and the quasi-cubic site of Si. Its own record has further notes."}, {"member": "B_C–Mg_Si", "note": "It lies on the quasi-cubic site of C and the quasi-cubic site of Si. Its own record has further notes.", "HSE06": 0.05, "DD-r²SCAN": 0.01, "HISS": 0.03}, {"member": "B_Si–Mg_Si", "note": "It lies on the quasi-cubic site of Si and the quasi-cubic site of Si. Its own record has further notes."}, {"member": "Mg_Si–F_i", "note": "It lies on the hexagonal site of Si. -2 is never the stable charge. Its own record has further notes.", "HSE06": 0.03, "DD-r²SCAN": 0.06, "HISS": 0.04, "r²SCAN": 0.01}, {"member": "Mg_Si–Mg_Si", "note": "It lies on the quasi-cubic site of Si and the quasi-cubic site of Si. Its own record has further notes. HSE06's, DD-r²SCAN's and HISS's rest on an extended curve."}, {"member": "Al_Si–Mg_Si", "note": "It lies on the hexagonal site of Si and the quasi-cubic site of Si. Its own record has further notes."}, {"member": "Mg_Si–Sc_Si", "note": "It lies on the quasi-cubic site of Si and the quasi-cubic site of Si. Its own record has further notes."}, {"member": "Ga_Si–Mg_Si", "note": "It lies on the hexagonal site of Si and the quasi-cubic site of Si. Its own record has further notes."}]}, {"quantity": "the classical barrier to capturing a hole, in eV, where the level is in the gap and the curves give one under 2.5", "methods_and_checks": ["DFT, in supercells of 120 to 224 sites, with the screened hybrid HSE06, r²SCAN with 1/ε∞ of exact exchange (DD-r²SCAN), the middle-range hybrid HISS and plain r²SCAN. Each has its own band edges and its own curves, along the line between the two charges' minima. A small v is a vacancy. These missed their lab check: half of 16 in HSE06 were 0.12 to 2.3 eV where the measured activation energy is under 0.09, so a high one doesn't show that the real capture is slow."], "members": [{"member": "Mg_Si–v_Si", "note": "It lies on the hexagonal site of Si and the quasi-cubic site of Si. Its own record has further notes. HSE06's is over 2.5."}, {"member": "Be_Si–Mg_Si", "note": "It lies on the quasi-cubic site of Si and the quasi-cubic site of Si. Its own record has further notes. HSE06's is not found, as the level stops moving. DD-r²SCAN's rests on an extended curve."}, {"member": "B_C–Mg_Si", "note": "It lies on the quasi-cubic site of C and the quasi-cubic site of Si. Its own record has further notes. HSE06's is over 2.5."}, {"member": "B_Si–Mg_Si", "note": "It lies on the quasi-cubic site of Si and the quasi-cubic site of Si. Its own record has further notes. HSE06's is over 2.5."}, {"member": "Mg_Si–F_i", "note": "It lies on the hexagonal site of Si. -2 is never the stable charge. Its own record has further notes. HSE06's, DD-r²SCAN's, HISS's and r²SCAN's rest on an extended curve."}, {"member": "Mg_Si–Mg_Si", "note": "It lies on the quasi-cubic site of Si and the quasi-cubic site of Si. Its own record has further notes. HSE06's is not found, as too few points count. HISS's rests on an extended curve."}, {"member": "Al_Si–Mg_Si", "note": "It lies on the hexagonal site of Si and the quasi-cubic site of Si. Its own record has further notes. HSE06's is not found, as too few points count. HISS's rests on an extended curve."}, {"member": "Mg_Si–Sc_Si", "note": "It lies on the quasi-cubic site of Si and the quasi-cubic site of Si. Its own record has further notes. HSE06's, DD-r²SCAN's and HISS's rest on an extended curve."}, {"member": "Ga_Si–Mg_Si", "note": "It lies on the hexagonal site of Si and the quasi-cubic site of Si. Its own record has further notes. HSE06's, DD-r²SCAN's and HISS's rest on an extended curve."}]}]}